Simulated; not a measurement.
{"formula": "AuCr(SO4)2", "space_group": "C2/m", "property": "Mössbauer parameters", "of": {"nucleus": "197Au"}, "method": {"name": "r²SCAN", "program": "dft", "known_error": "Those of linear gold(I) were 11 to 38% too small, and those of square-planar gold(III) up to 1.9 mm/s off, most of all where the measured one is near zero. These runs use the DFT code's usual PAW data, as the ground state did."}, "notes": ["The hyperfine field rests on the calculated magnetic order, leaves out its orbital and dipolar parts, which can be as large, and isn't given as a value. It has hardly been tested at this nucleus, and may be several times off.", "Spin–orbit coupling is left out, which can move the gradients at and beside Au. In our tests it moved some heavy elements' by next to nothing, and Bi's in Bi₂Se₃ by over half.", "The gradients are those of the magnetic state, whose order, uneven filling of the orbitals or slight distortion can give a site a gradient or an asymmetry that the structure's symmetry forbids.", "The line was fitted to shifts from −1.47 to +2.45 mm/s, so one outside that range may be further off.", "The remaining notes are on the crystal's structure and ground state.", "In our tests on oxides, the gap in r²SCAN with a U missed measured ones by 0.5 eV on average, and was about as often too wide as too narrow.", "With spin–orbit coupling a gap in r²SCAN+U is usually too narrow, so it needn't be nearer the real one than the gap without.", "r²SCAN+U can choose the wrong magnetic order, or give one to a crystal that really has none."], "structure": {"cell": {"a": 8.336, "b": 5.16, "c": 8.031, "beta": 100.57}, "sites": [["Au", "2a", 0, 0, 0], ["Cr", "2c", 0, 0, 0.5], ["S", "4i", 0.3206, 0, 0.3039], ["O", "4i", 0.2138, 0, 0.4304], ["O", "4i", 0.2352, 0, 0.127], ["O", "8j", 0.0736, 0.2673, 0.6729]], "relaxed_in": "r²SCAN+U (U = 1 eV on Cr)", "starting_structure": "a calculated one from the Alexandria database"}, "values": {"sites": {"Au": {"isomer_shift_mm_per_s": null, "quadrupole_splitting_mm_per_s": -2.55, "Vzz_1e21_V_per_m2": -24.0, "asymmetry": 0.12, "Vzz_axis": "towards a neighbouring O", "contact_hyperfine_field_T": null}}}, "ground_state": {"method": "r²SCAN+U", "program": "dft", "energy_above_hull_meV_per_atom": 63, "magnetic_order": "antiferromagnetic"}, "notes_on_the_results": {"notes": ["The parameters are for atoms at rest. Velocities are for the γ ray of 77.3 keV. They are calculated without the U, on the structure and in the magnetic order that r²SCAN+U gave. The splitting has the sign of eQVzz, for the ground level's tabulated quadrupole moment Q of +547 mb (Stone, IAEA, INDC(NDS)-0833, 2021).", "At Au the isomer shift comes out as −2.76 mm/s.", "At Au the calculation gives a contact hyperfine field of size 2.0 T.", "By Löwdin's projections in the DFT code, Au's d orbitals hold 9.65 electrons, and dxy + dx²−y² − (dxz + dyz)/2 − dz² is +0.33, with z along the axis of Vzz. These counts move charge from anions to cations, so they compare only between sites with like neighbours, and to about 0.03 electron. A positive imbalance makes Vzz more positive, but uneven p orbitals, which aren't counted, often outweigh it.", "The isomer shift is against a source in Pt, from the density at the nucleus by a straight line that is fitted to the measured shifts of 12 sites. It misses those by nearly a fifth of their range, so the shift isn't given as a value."]}, "run_times": {"this_property": ["r²SCAN single point with electric field gradients (24 atoms, 120 k-points, spin-polarised): 74 s on 16 vCPUs (Intel Xeon).", "r²SCAN single point, 2 runs (24 atoms, spin-polarised): 9 s (32 k-points) and 17 s (120 k-points) on 16 vCPUs (AMD EPYC).", "r²SCAN single point (24 atoms, 120 k-points, spin-polarised): 37 s on 16 vCPUs (AMD EPYC).", "Together these used 37 vCPU-minutes."]}}